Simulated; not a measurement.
{"formula": "MgAg4Al", "space_group": "Amm2", "property": "electron–phonon coupling and superconductivity", "method": {"name": "Harmonic phonons and their coupling to the electrons by linear response in r²SCAN, without spin–orbit coupling, and then the isotropic Eliashberg equations, with an assumed μ* of 0.13, the conventional value (arXiv:cond-mat/9604124), which we take at the phonons' root mean square energy", "program": "dft", "known_error": "In our tests on 39 superconductors it gave 0.3 to 5.5 times the measured transition temperature, and typically 1.3 times, on 20 its λ was typically 1.5 times the value inferred from experiment, and a few metals that hardly superconduct, or don't, got transitions of up to 12 K."}, "notes": ["The mesh of phonons stands for a supercell 12 Å wide. The electrons' smearing of 0.4 eV, with which the phonons were calculated, can hide a weak charge-density wave. For the sums over the Fermi surface, the phonons and their coupling were interpolated onto a much denser mesh.", "A transition temperature of zero means that none was found down to 0.1 K."], "caution": "Some of these results are doubtful; see the notes after them.", "structure": {"cell": {"a": 4.168, "b": 3.919, "c": 12.501}, "sites": [["Mg", "2a", 0, 0, 0], ["Ag", "2a", 0, 0, 0.3314], ["Ag", "2a", 0, 0, 0.6643], ["Ag", "2b", 0.5, 0, 0.1649], ["Ag", "2b", 0.5, 0, 0.4887], ["Al", "2b", 0.5, 0, 0.822]], "relaxed_in": "r²SCAN", "starting_structure": "a calculated one from the Alexandria database"}, "values": {"electron_phonon_coupling_lambda": 0.32, "lambda_by_the_element_that_moves": {"Mg": 0.04, "Ag": 0.22, "Al": 0.06}, "three_lowest_branches_share_of_lambda_percent": 33, "most_strongly_coupled_share_of_the_zone_that_gives_half_of_lambda_percent": 43, "superconducting_temperature_K": 0.0, "superconducting_temperature_at_other_mu_star_K": {"0.10": 0.11, "0.16": 0}, "superconducting_temperature_anisotropic_K": 0.0, "sommerfeld_coefficient_with_phonon_enhancement_mJ_per_K2_per_mol_of_formula_units": 5.2, "states_of_both_spins_at_fermi_level_per_eV_per_atom": 0.28, "plasma_energy_eV": 7.9, "root_mean_square_fermi_speed_1e6_m_per_s": 1.21, "coupling_weighted_logarithmic_mean_phonon_energy_meV": 13, "coupling_weighted_root_mean_square_phonon_energy_meV": 17, "lambda_times_mean_square_phonon_energy_meV2": 98, "phonon_energy_below_which_half_of_lambda_lies_meV": 12, "highest_phonon_energy_meV": 31}, "ground_state": {"method": "r²SCAN", "program": "dft", "energy_above_hull_meV_per_atom": 23, "magnetic_order": "none"}, "notes_on_the_results": {"notes": ["With an eighth of the points on the mesh for the Fermi surface, λ comes out within 1%. The full mesh's density of states is within 3% of the converged one. The phonons' own mesh wasn't refined. The phonons were calculated directly at none of the wavevectors that would double the primitive cell, so an instability there could be missed.", "The remaining notes are on the crystal's structure and ground state.", "The crystal's relaxation moved far from the starting structure."]}, "run_times": {"this_property": ["r²SCAN single point, 2 runs (6 atoms): 6 s (120 k-points) and 20 s (864 k-points) on 4 vCPUs (Intel Xeon).", "r²SCAN relaxation (6 atoms, 400 k-points, 5 steps): 20 s on 4 vCPUs (Intel Xeon).", "r²SCAN DFPT electron–phonon coupling with its ground state, Boltzmann resistivity and Eliashberg equations (6 atoms, 405 k-points, 15-point q-mesh, 7,680-point fine k- and q-mesh): 21 min on 60 vCPUs (Intel Xeon).", "Together these used 21 vCPU-hours."]}}